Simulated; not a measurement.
{"formula": "WS2", "space_group": "P6_3/mmc", "property": "dielectric response", "method": {"name": "r²SCAN perturbation theory for the field, and r²SCAN+rVV10 finite displacements for the vibrations, at 0 K", "program": "dft"}, "notes": ["In our tests on crystals that have gaps under 1.5 eV and no Pb or Bi, the electronic permittivity was up to 40% off.", "The indices and the reflectance, at normal incidence, hold well below the gap and above the vibrations, and the polarisability is by Clausius and Mossotti's relation. A single permittivity is a mean over directions, and the single index and the reflectance follow from the mean electronic permittivity. The principal indices are listed lowest first, and the birefringence is their spread.", "Tensors have x along a and y in the plane of a and b, and a Born tensor is that of the atom at its site's listed position, with a row for each direction of the field.", "The listed frequencies are harmonic, at Γ and transverse, with each degenerate set given once. Stability away from Γ wasn't calculated.", "The values leave out spin–orbit coupling.", "The remaining notes are on the crystal's structure and ground state.", "A crystal with this formula and space group has been made, but this one began from another, predicted structure, and needn't have the same arrangement of atoms.", "The gap in r²SCAN+rVV10 is typically 20 to 30% too narrow, by our tests."], "caution": "Some of these results are doubtful; see the notes after them.", "values": {"static_permittivity": 10.5, "electronic_permittivity": 10.5, "ionic_permittivity": 0.02, "refractive_index": 3.24, "principal_refractive_indices": [2.279, 3.629, 3.629], "birefringence": 1.35, "reflectance_below_the_gap": 0.279, "electronic_polarisability_Å3_per_formula_unit": 9.99, "static_permittivity_tensor": [[13.2, 0, 0], [0, 13.2, 0], [0, 0, 5.2]], "electronic_permittivity_tensor": [[13.2, 0, 0], [0, 13.2, 0], [0, 0, 5.19]], "born_charges_e": [{"site": "W", "mean": -0.34, "tensor": [[-0.39, 0, 0], [0, -0.39, 0], [0, 0, -0.24]]}, {"site": "S", "mean": 0.17, "tensor": [[0.19, 0, 0], [0, 0.19, 0], [0, 0, 0.12]]}], "infrared_active_frequencies_cm-1": [355, 438], "permittivity_that_each_adds": [0.01, 0.0], "other_optical_frequencies_cm-1": [18, 39, 296, 297, 357, 421, 427, 444], "highest_polar_longitudinal_frequency_cm-1": 439}, "measured": ["Measured on WS2 (3R, R3m): electronic permittivity 6.8 (along c, 77 K, derived from reflectance at 0.83 um, liquid-nitrogen temperature).", "Measured on WS2 (3R, R3m): electronic permittivity 19 (in the basal plane, 298 K, derived from reflectance at 0.83 um).", "Measured: highest zone-centre phonon 438.3 cm⁻¹ (powder, 300 K, infrared reflectance).", "Measured: highest zone-centre phonon 438 cm⁻¹ (at 300 K, by infrared reflectance, on a pressed pellet).", "Measured: refractive index 2.44 (layered, uniaxial, at 1550 nm, along c, spectroscopic ellipsometry).", "Measured: refractive index 3.75 (at 1550 nm, in the basal plane, spectroscopic ellipsometry).", "Measured: size of the birefringence 1.31 (roughly, optically negative, for light of 1,550 nm, by spectroscopic ellipsometry, on exfoliated multilayer flakes)."], "structure": {"cell": {"a": 3.173, "c": 12.623}, "sites": [["W", "2b", 0, 0, 0.25], ["S", "4f", "1/3", "2/3", 0.1263]], "relaxed_in": "r²SCAN+rVV10", "starting_structure": "a calculated one from the Open Quantum Materials Database"}, "ground_state": {"method": "r²SCAN+rVV10", "program": "dft", "energy_above_hull_meV_per_atom": 6, "magnetic_order": "none"}, "notes_on_the_results": {"notes": ["The lowest optical vibration's kinetic energy is 75% W and 25% S, and the highest one's 75% S and 25% W.", "The lowest frequency is too near zero to tell whether the crystal would distort, since for such a vibration a real one under 20 cm⁻¹ can't be told from an imaginary one.", "The structure's symmetry forbids piezoelectricity.", "The remaining notes are on the crystal's structure and ground state.", "The crystal lies 6 meV per atom above another structure of this formula, a measured one (COD 9012191) in space group P6_3/mmc too but with its atoms arranged differently."], "on_the_method": {"known_error": "In our tests against measurements, in r²SCAN, electronic permittivities over 5, in transition metals' compounds, were typically 16% too high (12 crystals), and static ones under 20 in those compounds were 13% off (10, mostly measured at room temperature)."}}, "run_times": {"this_property": ["r²SCAN+rVV10 finite-difference Γ-point phonons with their ground state (6 atoms, 243 k-points): 11 s on 16 vCPUs (AMD EPYC).", "r²SCAN DFPT permittivity and Born charges with their ground state (6 atoms, 243 k-points, 243-point k-mesh for the density and further k-points of its own for the field's response): 26 s on 4 vCPUs (AMD EPYC).", "Together these used 4.7 vCPU-minutes."]}}